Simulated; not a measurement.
{"formula": "LuCrO4", "space_group": "I4_122", "property": "piezoelectric response", "method": {"name": "r²SCAN+U (U = 1 eV on Cr), from the Berry phases and stresses of strained cells, the Born charges and the vibrations at Γ, at 0 K, with those charges from Berry phases, and with the electronic permittivity in HSE06, in its magnetic order", "program": "dft", "known_error": "In our tests of r²SCAN on three crystals like wurtzite, d₃₃ was 2 to 20% from the measured one, and a soft crystal's coefficients, or those whose electrons' and atoms' parts largely cancel, can be much further off; none of those tests was on a magnet."}, "notes": ["Perturbation theory here doesn't take r²SCAN with spin, so the electronic permittivity, on which k² and g rest in part, is HSE06's. In our tests HSE06's electronic permittivity was 5% below the measured one in MnO, and 7 to 25% below PBEsol+U's in four oxides.", "The coefficients are the independent ones of one domain, in Voigt's notation, with x along a and y in the plane of a and b. e is for a held strain, and d for a free crystal. Both change sign in the inverted crystal.", "The remaining notes are on the crystal's structure and ground state.", "r²SCAN+U can choose the wrong magnetic order, or give one to a crystal that really has none.", "With a U, an order of the d orbitals can distort a crystal far more than it really does."], "caution": "The crystal's structure or ground state is in some doubt; see the notes after the results.", "values": {"largest_longitudinal_e_C_per_m2": 0.0, "largest_longitudinal_d_pC_per_N": 0.0, "largest_shear_d_pC_per_N": 2.3, "size_of_hydrostatic_d_pC_per_N": 0.0, "largest_longitudinal_g_mV_m_per_N": 0.0, "largest_thickness_coupling_k2_percent": 0.0, "largest_shear_thickness_coupling_k2_percent": 0.1, "largest_clamped_film_e31f_C_per_m2": 0.13, "largest_harvesting_figure_GPa": 0.2, "e_C_per_m2": {"e14": -0.13}, "d_pC_per_N": {"d14": -2.3}, "elastic_constants_GPa": {"C11": 245, "C12": 76.7, "C13": 98.2, "C33": 327, "C44": 54.7, "C66": 22.3}}, "structure": {"cell": {"a": 7.002, "c": 6.172}, "sites": [["Lu", "4a", 0, 0, 0], ["Cr", "4b", 0, 0, 0.5], ["O", "16g", 0.0044, 0.6856, 0.9259]], "relaxed_in": "r²SCAN+U (U = 1 eV on Cr)", "starting_structure": "a measured one from the Crystallography Open Database"}, "ground_state": {"method": "r²SCAN+U", "program": "dft", "energy_above_hull_meV_per_atom": 0, "magnetic_order": "ferromagnetic"}, "notes_on_the_results": {"notes": ["Its symmetry allows a shear response alone, and no longitudinal one. Of e₁₄, −0.01 comes from the electrons with the atoms held, and −0.12 from the atoms' shifts, to which the vibration at 777 cm⁻¹ (74% O and 26% Cr, by kinetic energy) gives −0.36.", "A plate's most nearly longitudinal thickness vibration has a coupling k² of under 0.1%, however the plate is cut. A shear thickness vibration's k² is up to 0.1%, with the normal along (x, y, z) = (0.85, 0.00, 0.53). Its motion is along (x, y, z) = (0.00, 1.00, 0.00), with an e of 0.06 C/m² in size and a stiffness at zero field of 31.5 GPa. The static permittivity along that normal is 14.5.", "In a film that its substrate holds in the plane, the transverse coefficient e₃₁,f, which is the charge on its faces for a stretch in the plane, is up to 0.13 C/m² in size, with the film's normal along (x, y, z) = (0.32, 0.93, 0.20). With that normal, e₃₁,f is −0.13 C/m² for a stretch along (x, y, z) = (0.74, −0.12, −0.67), against +0.10 for one across that. Of the −0.13, −0.01 comes from the electrons with the atoms held, and −0.12 from the atoms' shifts, to which the vibration at 777 cm⁻¹ (74% O and 26% Cr, by kinetic energy) gives −0.38. The harvesting figure e₃₁,f²/ε is up to 0.20 GPa, with the normal along (x, y, z) = (0.31, 0.94, 0.14), where the film's relative permittivity is 10.2.", "The largest shear coefficient of any cut is 2.3 pC/N in size, with the field along any direction normal to c, and the shear in the plane normal to the field. The crystal isn't polar, so an equal pressure on all sides gives no polarisation.", "For comparison, the crystal was relaxed again and calculated wholly in PBEsol, with a U of 2.8 eV on Cr. Its volume there is 0.8% smaller. Its gap on the k-mesh is then 0.33 eV. That gives a largest longitudinal e of 0.00 C/m² and d of 0.0 pC/N. That relaxation, and any run in PBEsol with phonons or Berry phases, count in this record's times, but not in its values.", "The remaining notes are on the crystal's structure and ground state.", "The crystal's structure is within 0.1 Å of space group I4_1/amd.", "The crystal's relaxation began in space group I4_1/amd with 12 atoms in the primitive cell, and didn't keep that symmetry.", "Learned potentials relaxed some other structures of this formula and put them higher, and DFT didn't calculate them, so one may still be lower.", "In our tests on oxides of tetravalent or pentavalent Cr, so narrow a gap in r²SCAN with a U was typically a quarter of HSE06's. So it may be several times too narrow, though the only one that we could set against measurement was too wide."]}, "run_times": {"this_property": ["r²SCAN+U finite-difference Γ-point phonons with their ground state (12 atoms, 256 k-points, spin-polarised): 4.9 min on 16 vCPUs (AMD EPYC).", "r²SCAN+U single point with Berry-phase polarisation (12 atoms, 7×7×7 k-mesh, spin-polarised): 39 s on 4 vCPUs (AMD EPYC).", "r²SCAN+U single point with Berry-phase polarisation, 15 runs (12 atoms, spin-polarised): from 17 s (8×8×8 k-mesh) to 50 s (7×7×7 k-mesh) on 16 vCPUs (AMD EPYC), summing to 9.5 min.", "HSE06 single point (12 atoms, 45 k-points, spin-polarised): 7.0 min on 16 vCPUs (AMD EPYC).", "HSE06 DFPT permittivity and Born charges with their ground state (12 atoms, 45 k-points, further k-points of its own for the field's response, spin-polarised): 2.6 min on 32 vCPUs (AMD EPYC).", "PBEsol+U single point, 5 runs (12 atoms, spin-polarised): from 7 s (32 k-points, light settings) to 22 s (256 k-points) on 4 vCPUs (AMD EPYC), summing to 59 s.", "PBEsol+U search for the lowest filling of the orbitals, 2 runs (12 atoms, 3×3×3 k-mesh, spin-polarised, light settings): 9 to 64 s each on 4 vCPUs (AMD EPYC).", "PBEsol+U relaxation (12 atoms, 5×5×5 k-mesh, spin-polarised, 7 steps): 33 s on 4 vCPUs (AMD EPYC).", "PBEsol+U relaxation (12 atoms, 256 k-points, spin-polarised, 2 steps): 11 s on 16 vCPUs (Intel Xeon).", "PBEsol+U single point with band energies (12 atoms, 256 k-points, bands at 96 k-points, spin-polarised): 14 s on 16 vCPUs (AMD EPYC).", "PBEsol+U single point with band energies, 2 runs (12 atoms, 256 k-points, spin-polarised): 23 s (bands at 10 k-points) and 29 s (bands at 39 k-points) on 4 vCPUs (AMD EPYC).", "PBEsol+U DFPT Γ-point phonons, permittivity and Born charges with their ground state (12 atoms, 256 k-points, further k-points of its own for the field's response, spin-polarised): 1.9 min on 16 vCPUs (AMD EPYC).", "PBEsol+U single point with Berry-phase polarisation, 2 runs (12 atoms, 8×8×8 k-mesh, spin-polarised): 43 to 65 s each on 4 vCPUs (AMD EPYC).", "PBEsol+U single point with Berry-phase polarisation, 3 runs (12 atoms, 8×8×8 k-mesh, spin-polarised): 28 to 31 s each on 16 vCPUs (AMD EPYC), summing to 88 s.", "Together these used 8.5 vCPU-hours."]}}